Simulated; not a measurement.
{"formula": "CsLiCeBr5", "space_group": "C2/c", "property": "refractive index and optical absorption", "method": {"name": "r²SCAN+U by independent particles, moved to HSE06's gap, without excitons, local fields, phonons or spin–orbit coupling", "program": "dft", "known_error": "We have no test on magnets, and in our tests on 54 other crystals with direct gaps over 1.2 eV, it missed the refractive index measured below the gap by 3% on average."}, "notes": ["Spin–orbit coupling, which is left out, splits a partly filled f shell, and may change the gap and this spectrum markedly.", "The onsets share the error of HSE06's gap. We have no test on such magnets, and in our tests on 44 magnetic insulators of 3d metals HSE06 missed the measured gap by 0.7 eV on average.", "Coordinates of k are in the reciprocal axes of the conventional cell.", "The remaining notes are on the crystal's structure and ground state.", "In our tests on UO₂, CeO₂ and CeF₃, the gap in r²SCAN+U was about 1 to 3 eV too narrow (against the measured gaps in Chen and Kaltsoyannis, J. Phys. Chem. C 126, 11426, 2022; Lukens et al., Chemical Science, 2023; and Itoh et al., Journal of Luminescence, 2009).", "r²SCAN+U can choose the wrong magnetic order, or give one to a crystal that really has none."], "caution": "Some of these results are doubtful; see the notes after them.", "structure": {"cell": {"a": 9.684, "b": 13.071, "c": 10.9, "beta": 112.55}, "sites": [["Cs", "4e", 0, 0.3504, 0.25], ["Li", "4e", 0, 0.6921, 0.25], ["Ce", "4a", 0, 0, 0], ["Br", "4e", 0, 0.079, 0.25], ["Br", "8f", 0.1048, 0.2031, 0.6074], ["Br", "8f", 0.1944, 0.4257, 0.9252]], "relaxed_in": "r²SCAN+U (U = 1 eV on Ce)", "starting_structure": "a calculated one from the Alexandria database"}, "values": {"refractive_index_at_long_wavelengths": 1.6, "electronic_permittivity": 2.57, "refractive_index_at_589_nm": 1.62, "refractive_index_at_589_nm_by_polarisation": {"at 9° from c": 1.61, "nearly perpendicular to the bc plane": 1.62, "along b": 1.63}, "birefringence_at_long_wavelengths": 0.022, "birefringence_at_589_nm": 0.023, "abbe_number": 49, "onset_of_direct_absorption_at_1_per_μm_eV": 6.13, "onset_above_band_gap_eV": 1.33, "onset_of_direct_absorption_at_10_per_μm_eV": 7.08, "direct_absorption_at_589_nm_per_μm": 0, "efficiency_of_an_ideal_solar_cell_0.5_μm_thick_by_direct_absorption_percent": 0.0}, "ground_state": {"method": "r²SCAN+U", "program": "dft", "energy_above_hull_meV_per_atom": 42, "magnetic_order": "antiferromagnetic", "kind_of_order_is_decided_in_this_method": false}, "notes_on_the_results": {"notes": ["Every transition is moved up by 2.68 eV, which makes the least direct gap 4.81 eV, as in HSE06. That is also its band gap.", "The transition across r²SCAN+U's least direct gap, at the zone-boundary point k = (0.5, 0.5, −0.5), is forbidden or nearly so: its Kane energy 2|p|²/m is under 0.01 eV. No transition at that point up to 3.0 eV higher has a mean Kane energy of 1 eV.", "Direct absorption that is under 1 per μm, but can still matter in a thick piece, begins at the least direct gap of 4.81 eV.", "Some polarisation reaches 1 per μm at 6.12 eV, and at 6.23 eV all of them do, a spread of 0.11 eV. The first polarisation lies perpendicular to the bc plane and the last at 4° from c, 86° apart.", "Up to 12 eV, the mean ε₂, smoothed by 0.1 eV, has peaks of 0.36 at 6.4 eV, 3.1 at 8.2 eV and 3.9 at 10.6 eV.", "The shift exceeds the gap that it corrects, so the strength of the absorption near the edge is uncertain. Where that absorption is strong, the index is uncertain too, even at long wavelengths. In a magnet one shift for all transitions is crude, and those within an ion's own shell, which colour many such crystals, are missing. r²SCAN+U misplaces the f levels of Ce, so the transitions from or to them are unreliable.", "The remaining notes are on the crystal's structure and ground state.", "The magnetic order is undecided, since the lowest states are too close to rank with confidence.", "The gap depends on the order: in r²SCAN+U and on the same k-points, another state, with a net moment of 1.0 μB per formula unit, has a gap that is 0.05 eV narrower."]}, "run_times": {"this_property": ["HSE06 single point with band energies (16 atoms, 12 k-points, bands at 6 k-points, spin-polarised): 13 min on 16 vCPUs (Intel Xeon).", "r²SCAN+U single point with independent-particle optics, 2 runs (16 atoms, 63 k-points, spin-polarised): 3.3 min (1 k-point for the optics, 59 empty bands) and 23 min (130 empty bands, k·p interpolation between the k-points) on 16 vCPUs (Intel Xeon).", "Together these used 10 vCPU-hours."]}}